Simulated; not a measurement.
{"formula": "HfZr3Sb4", "space_group": "P3m1", "property": "relaxed structure and formation energy", "method": {"name": "r²SCAN", "program": "dft", "known_error": "On compounds other than oxides and halides in our tests, it missed measured formation enthalpies by 0.06 eV per atom and volumes by 1.6% on average. Its competing phases and elements may have used any of our builds. Put on one zero, their energies agreed within 0.13 meV per atom in nine of ten, but about one magnetic run in fifty ended in another state."}, "notes": ["A learned potential took the relaxation's first steps, and DFT finished it. No distortion of lower symmetry was looked for, except any that an order of spins or orbitals brings, so the crystal may be unstable against one.", "The values with spin–orbit coupling rest on a further run, with no atom moved. All the others leave it out.", "The hull is built from a list of measured and predicted phases of these elements, in the same method. Most of those were relaxed by a learned potential and then loosely by DFT, which in a few left the potential's cell as it was.", "In our tests the cohesive energies of 22 transition metals missed by 0.4 eV per atom on average, and a compound carries its elements' errors in proportion.", "The states at the Fermi level are averaged over about 0.1 eV.", "A label such as Zr1 counts that element's sites, in the structure's order.", "The formation energy is relative to hcp Hf, ω-Zr (lower in r²SCAN than its usual form) and rhombohedral Sb."], "values": {"formation_energy_eV_per_atom": -0.733, "energy_above_hull_meV_per_atom": 40, "cohesive_energy_eV_per_atom": 4.93, "band_gap_eV": 0.0, "states_at_fermi_level_per_eV_per_atom": 0.4, "unenhanced_sommerfeld_coefficient_mJ_per_K2_per_mol_of_atoms": 0.95, "density_g_per_cm3": 7.85, "volume_Å3_per_atom": 24.82, "magnetic_order": "none", "formation_energy_with_spin_orbit_eV_per_atom": -0.735, "band_gap_with_spin_orbit_eV": 0.0, "states_at_fermi_level_with_spin_orbit_per_eV_per_atom": 0.4, "dimensions_of_bonding": 3, "is_polar": true, "nearest_neighbours_Å": {"Hf–Sb": 2.85, "Zr–Sb": 2.87}, "neighbours": {"Hf": "6 Sb (3 at 2.85 and 3 at 2.95 Å) and 1 Zr at 3.54 Å", "Zr1": "6 Sb (3 at 2.87 and 3 at 2.98 Å) and 1 Hf at 3.54 Å", "Zr2 and Zr3": "6 Sb at 2.87 to 2.98 Å and 1 Zr at 3.59 Å", "Sb1": "6 Zr (3 at 2.97 and 3 at 2.98 Å) [trigonal prism]", "Sb2": "3 Hf at 2.95 Å and 3 Zr at 2.98 Å", "Sb3": "6 Zr at 2.87 Å [octahedron]", "Sb4": "3 Hf at 2.85 Å and 3 Zr at 2.88 Å"}, "lowest_mixture_of_other_formulas": [{"formula": "HfZr2Sb3", "space_group": "Cmcm", "share_of_atoms": 0.75, "formation_energy_eV_per_atom": -0.759, "structure_is_from": "our own calculations"}, {"formula": "ZrSb", "space_group": "Cmcm", "share_of_atoms": 0.25, "formation_energy_eV_per_atom": -0.814, "structure_is_from": "the Materials Project"}], "energy_above_that_mixture_meV_per_atom": 40}, "structure": {"cell": {"a": 4.118, "c": 13.523}, "sites": [["Hf", "1a", 0, 0, 0], ["Zr", "1a", 0, 0, 0.2616], ["Zr", "1b", "1/3", "2/3", 0.4985], ["Zr", "1b", "1/3", "2/3", 0.7636], ["Sb", "1a", 0, 0, 0.6314], ["Sb", "1b", "1/3", "2/3", 0.1286], ["Sb", "1c", "2/3", "1/3", 0.3802], ["Sb", "1c", "2/3", "1/3", 0.8839]], "relaxed_in": "r²SCAN", "before_relaxation": {"source": "a calculated one from the Open Quantum Materials Database", "space_group": "P3m1", "cell": {"a": 4.103, "c": 13.67}, "sites": [["Hf", "1a", 0, 0, 0], ["Zr", "1a", 0, 0, 0.2617], ["Zr", "1b", "1/3", "2/3", 0.499], ["Zr", "1b", "1/3", "2/3", 0.7636], ["Sb", "1a", 0, 0, 0.6317], ["Sb", "1b", "1/3", "2/3", 0.1289], ["Sb", "1c", "2/3", "1/3", 0.3805], ["Sb", "1c", "2/3", "1/3", 0.8836]]}}, "notes_on_the_results": {"notes": ["Another structure of this formula, one built by analogy with a form of Zr₃TiSb₄, in space group R3, lies 24 meV per atom below the crystal. That structure has a formation energy of −0.757 eV per atom and 22.6 Å³ per atom, and is listed with 8 atoms in its primitive cell. On its own mesh of k-points, that structure's gap is zero in r²SCAN.", "No lower state came from starting with parallel or opposed spins."]}, "run_times": {"relaxation_and_ground_state": ["The learned potential PET-MAD, first guess at the structure, which DFT may not use (8 atoms): 15 s on 4 vCPUs (Intel Xeon).", "r²SCAN single point, 10 runs (8 atoms): from 12 s (225 k-points, spin-polarised, light settings) to 46 s (576 k-points) on 4 vCPUs, summing to 3.5 min.", "r²SCAN single point, 2 runs (16 atoms, 144 k-points, spin-polarised, light settings): 10 to 18 s each on 16 vCPUs (AMD EPYC).", "r²SCAN relaxation (8 atoms, 225 k-points, 5 steps): 5 s on 16 vCPUs (AMD EPYC).", "r²SCAN single point with band energies (8 atoms, 225 k-points, bands at 146 k-points): 11 s on 16 vCPUs (AMD EPYC).", "r²SCAN single point with density of states (8 atoms, 144 k-points, 1,152-point k-mesh for the density of states): 33 s on 4 vCPUs (Intel Xeon).", "r²SCAN+SOC single point with density of states (8 atoms, 144 k-points, 1,152-point k-mesh for the density of states): 38 s on 16 vCPUs (Intel Xeon).", "Together these used 39 vCPU-minutes."]}}